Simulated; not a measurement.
{"formula": "Ba3In8Bi3", "space_group": "Immm", "property": "orbital make-up of the electronic states", "method": {"name": "r²SCAN+rVV10, with Löwdin's projections of the states", "program": "our DFT code", "known_error": "In our tests on 61 crystals, our DFT code and VASP agreed within 0.05 eV on a centre and 1 point on a share nine times in ten, but another choice of orbitals often changes a share by 10 to 60% of itself, and typically moves a centre by 0.1 eV, or by 0.3 for an early metal's d and 0.7 for a metal's p."}, "notes": ["Our DFT code projects the states on free atoms' orbitals, made orthogonal by Löwdin's method, and our own script averages over energy, so counts and shares are approximate.", "A shell's centre is the mean energy of the middle 80% of its filled states, over all its element's atoms, and its marks are the means around their 10% and 90% points. Its count includes its share of the bonds, so a formally empty shell has one too.", "Energies are from the Fermi level, and states are counted down to −17 eV. A shell may have gaps between its marks, so its centre is a mean and needn't be a level. Weight in a distant band can pull a mark far out, and the centre too.", "Densities of states are of both spins, and are converged to about 5%, except beside narrow peaks and in dips. Those at the Fermi level are averaged over about 0.1 eV, so beside a steep edge they take in its tail.", "The rest of the states lies in shells that aren't named, such as most elements' outer s, or in no orbital, as between the atoms. Most metals' empty p shells aren't projected on, so their neighbours' counts and shares take in part of that weight.", "The empty d shell of Ba is projected on for the shares, and not for the counts.", "The d shell of Ba is wide enough to take in part of the neighbours' states, so its weight at the Fermi level can be too high.", "These states are calculated without spin–orbit coupling, which would split Ba 5p, Bi 6p and In 5p."], "structure": {"cell": {"a": 4.995, "b": 11.502, "c": 15.186}, "sites": [["Ba", "2a", 0, 0, 0], ["Ba", "4i", 0, 0, 0.327], ["In", "8l", 0, 0.2645, 0.1495], ["In", "8l", 0, 0.3753, 0.3273], ["Bi", "2d", 0.5, 0, 0.5], ["Bi", "4h", 0, 0.2339, 0.5]], "relaxed_in": "r²SCAN+rVV10", "starting_structure": "a calculated one from the Alexandria database"}, "values": {"filled_shells": {"Ba 5p": {"electrons_per_atom": 6.0, "centre_eV": -14.1, "lower_mark_eV": -14.2, "upper_mark_eV": -13.7}, "In 5s": {"electrons_per_atom": 1.2, "centre_eV": -5.52, "lower_mark_eV": -8.2, "upper_mark_eV": -1.8}, "In 5p": {"electrons_per_atom": 2.2, "centre_eV": -2.85, "lower_mark_eV": null, "upper_mark_eV": -0.5}, "Bi 6s": {"electrons_per_atom": 1.8, "centre_eV": -10.75, "lower_mark_eV": -11.9, "upper_mark_eV": -4.8}, "Bi 6p": {"electrons_per_atom": 3.4, "centre_eV": -2.62, "lower_mark_eV": -6.0, "upper_mark_eV": -0.6}}, "states_at_the_fermi_level_per_eV_per_atom": 0.32, "mean_states_per_eV_per_atom_in_ranges_from_the_fermi_level": {"−1.5 to 0 eV": 0.48, "−0.3 to 0 eV": 0.44, "0 to 0.3 eV": 0.32, "0 to 1.5 eV": 0.48}, "shares_at_the_fermi_level_percent": {"In 5p": 38, "Bi 6p": 27, "Ba 5d": 19, "In 5s": 9, "Bi 6s": 3, "the rest": 4}, "states_at_the_fermi_level_per_eV_per_atom_of_its_element": {"Ba 5d": 0.29, "In 5s": 0.053, "In 5p": 0.21, "Bi 6s": 0.046, "Bi 6p": 0.41}}, "ground_state": {"method": "r²SCAN+rVV10", "program": "our DFT code", "energy_above_hull_meV_per_atom": 70, "magnetic_order": "none"}, "notes_on_the_results": {"notes": ["Part of In 5p lies far down, among the s bands, which pull its lower mark down to −8.6 eV, so that isn't given as a value.", "Within 1.5 eV of the Fermi level the density of states, per eV and atom and averaged over about 0.1 eV, is highest (0.61) at +1.10 eV. Within 1.5 eV of the Fermi level it is lowest (0.29) at +0.15 eV."]}, "run_times": {"this_property": ["Our DFT code, r²SCAN+rVV10 single point with density of states, 2 runs (14 atoms, 8×8×8 k-mesh, 14×14×14 k-mesh for the density of states): 2.2 to 3.0 min each on 16 vCPUs (AMD EPYC).", "Of these, the runs added for the analysis of the shells (methods run: r²SCAN+rVV10) used 35 vCPU-minutes.", "Of these, the runs added for the analysis of the Fermi level (methods run: r²SCAN+rVV10) used 48 vCPU-minutes.", "A calculation may also rest on runs that weren't added for it."]}}